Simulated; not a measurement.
{"material": "amorphous Ag₁₇Se₈₃", "nominal_atomic_percent": {"Ag": 17.0, "Se": 83.0}, "how_its_cells_were_made": "The learned potential PET-MAD-S 1.6 cooled 6 melts of about 100 atoms (starting temperature 700 to 800 K) at 5.3 to 6.2 K/ps, under 1 GPa and with its pressure corrected to DFT's, to 45% of their starting temperature, and then to 300 K in a few ps. VASP, in r²SCAN+rVV10 without spin, then relaxed each glass's atoms and volume at 0 K. The melts were cooled under a load, which was chosen to bring six trial glasses near their measured densities. So fast a quench leaves more disorder than a real glass has, and the composition may really crystallise or unmix.", "cell": "Number 3 of 6. One cell's values scatter about the glass's.", "atoms_in_the_cell": {"Ag": 18, "Se": 85}, "structure": {"method": "A learned potential's quench, last relaxed in r²SCAN+rVV10 by our DFT code.", "cubic_cell_side_angstrom": 13.941, "positions_angstrom": {"Ag": [[3.28, 11.84, 2.31], [0.69, 7.17, 1.07], [13.3, 11.39, 1.37], [8.75, 4.8, 10.51], [11.21, 3.31, 9.7], [6.28, 5.17, 6.9], [9.24, 11.91, 0.75], [3.59, 4.19, 13.45], [12.49, 0.11, 3.37], [11.23, 7.21, 9.11], [8.24, 11.11, 3.79], [2.57, 1.11, 3.57], [9.47, 8.0, 6.6], [12.26, 6.51, 2.77], [6.36, 1.5, 8.01], [8.42, 9.53, 11.78], [7.3, 11.13, 8.08], [4.54, 8.84, 13.47]], "Se": [[1.97, 10.24, 5.24], [11.73, 10.18, 4.59], [13.32, 8.68, 3.72], [0.97, 7.91, 8.23], [2.39, 4.23, 9.72], [6.78, 10.0, 0.08], [9.0, 0.8, 3.41], [8.75, 5.48, 7.88], [4.75, 0.59, 6.18], [3.74, 11.02, 6.55], [8.6, 6.99, 4.19], [8.32, 12.44, 6.12], [3.08, 8.37, 9.14], [11.19, 11.8, 2.97], [12.82, 5.25, 9.68], [11.35, 0.58, 6.72], [7.63, 0.97, 11.86], [5.6, 13.09, 8.85], [8.6, 13.02, 10.84], [5.71, 7.69, 7.25], [5.05, 1.65, 4.16], [10.04, 5.36, 3.44], [9.94, 1.44, 8.52], [13.27, 12.87, 13.13], [5.3, 4.64, 3.11], [5.16, 12.91, 11.17], [10.09, 9.57, 8.75], [10.71, 13.79, 10.23], [7.04, 2.6, 10.24], [11.63, 0.7, 12.98], [12.02, 1.67, 1.25], [0.1, 13.14, 9.32], [13.63, 1.51, 9.54], [3.78, 4.59, 6.47], [13.26, 8.25, 12.76], [3.28, 7.41, 11.33], [2.79, 12.6, 11.22], [0.95, 3.01, 4.84], [7.26, 2.92, 6.0], [6.38, 9.87, 10.11], [7.2, 4.2, 1.78], [5.23, 0.96, 0.79], [1.56, 0.12, 5.88], [1.1, 13.3, 2.28], [11.84, 4.7, 12.95], [3.32, 8.5, 4.34], [7.17, 9.15, 6.18], [13.88, 4.77, 1.67], [10.5, 10.93, 12.72], [9.78, 7.22, 11.34], [2.42, 13.02, 8.9], [1.15, 0.3, 0.08], [12.01, 7.54, 6.61], [10.47, 6.49, 13.53], [9.43, 3.6, 6.6], [11.74, 9.54, 0.2], [13.93, 4.74, 7.64], [6.43, 3.83, 13.53], [9.77, 2.25, 1.76], [3.32, 6.6, 0.52], [12.19, 10.23, 9.66], [12.38, 5.35, 5.91], [5.05, 11.95, 4.86], [7.65, 13.19, 2.2], [2.56, 2.68, 11.46], [0.22, 2.07, 11.76], [9.16, 8.85, 2.77], [3.23, 2.1, 1.2], [0.76, 9.79, 11.84], [2.36, 10.4, 13.63], [4.85, 6.8, 2.31], [10.54, 12.31, 6.89], [13.66, 12.83, 5.37], [3.39, 2.86, 7.91], [4.72, 12.73, 0.22], [8.04, 8.15, 0.76], [4.86, 9.9, 3.19], [1.6, 4.85, 3.32], [4.69, 5.45, 11.0], [10.18, 3.21, 12.18], [6.73, 5.86, 12.27], [12.71, 2.53, 4.37], [6.87, 7.69, 9.41], [13.89, 10.09, 8.05], [1.25, 9.64, 1.67]]}}, "density": {"method": "The volume that VASP's r²SCAN+rVV10 gave after the learned potential's quench.", "known_error": "It was about 4% under the measured density in 32 chalcogenide glasses and films.", "g_per_cm3": 5.3}, "thermal_conductivity": {"method": "Calculated by the harmonic theory of Allen and Feldman, in r²SCAN+rVV10 without spin, by our plane-wave PAW DFT code. That relaxed the cell's atoms again at its volume, to 0.003 eV/Å, and found its force constants by perturbation theory, at 420 eV and Γ. They were interpolated to 4×4×4 wavevectors. The long-ranged forces of the Born charges are left out in this cell, where the filled and empty levels at that k-point, which may be a defect's, lie within 0.5 eV, and the levels there are smeared by 0.05 eV. A mode's diffusivity sums its couplings to the others by the heat flux, and we gave that sum's delta function a Gaussian's standard deviation of 0.32 meV, which is four spacings of the lower half of the modes. The modes have Bose–Einstein statistics, and the structure is frozen at every temperature. Anharmonicity, the long free paths of sound waves, any electrons' heat and a film's interfaces are left out.", "known_error": "It usually reads low, and it failed its check on changes. For about 35 chalcogenide glasses and films at room temperature, it gave a median of about 0.75 of the measured value, and 0.6 to 1.15 for eight in ten. Most bulk selenides read about 0.7, as did Ge₂Sb₂Te₅, the best-measured film, while one laboratory's films and two Te-rich glasses mostly read high. It followed the changes among bulk Ge–Ga–Se glasses, but among like tellurides it did worse than assuming none. Other temperatures are unchecked, and many such glasses soften or crystallise below 600 K.", "at_300_k_w_per_m_k": 0.174, "along_x_y_and_z_at_300_k_w_per_m_k": [0.164, 0.191, 0.165], "by_temperature_w_per_m_k": {"100 K": 0.161, "150 K": 0.169, "200 K": 0.171, "250 K": 0.173, "300 K": 0.174, "400 K": 0.174, "500 K": 0.175, "600 K": 0.175}}, "run_times": ["r²SCAN+rVV10 relaxation, perturbation theory and Allen–Feldman sums in our DFT code (103 atoms): 4,681 s on 16 vCPUs (AMD EPYC)."]}